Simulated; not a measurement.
{"formula": "Li2SrOs2O7", "space_group": "I4/mmm", "property": "relaxed structure and formation energy", "method": {"name": "r²SCAN", "program": "dft", "known_error": "On oxides and halides in our tests, it missed measured formation enthalpies by 0.07 eV per atom and volumes by 1% on average. Its competing phases and elements may have used any of our builds. Put on one zero, their energies agreed within 0.13 meV per atom in nine of ten, but about one magnetic run in fifty ended in another state."}, "notes": ["A learned potential took the relaxation's first steps, and DFT finished it. No distortion of lower symmetry was looked for, except any that an order of spins or orbitals brings, so the crystal may be unstable against one.", "The values with spin–orbit coupling rest on a further run, with no atom moved and the spins started along c. All the others leave it out.", "The hull is built from a list of measured and predicted phases of these elements, in the same method. Most of those were relaxed by a learned potential and then loosely by DFT, which in a few left the potential's cell as it was.", "In our tests the cohesive energies of 22 transition metals missed by 0.4 eV per atom on average, and a compound carries its elements' errors in proportion.", "A label such as O1 counts that element's sites, in the structure's order.", "The formation energy is relative to bcc Li, fcc Sr (ferromagnetic in r²SCAN, unlike the real metal; the moments lower that metal by about 8 meV per Sr atom), hcp Os and O₂ molecules.", "Our list of phases has no other structure of this formula, so none was compared.", "Its gap is called direct or indirect in the zone of the magnetic cell, which is twice as large as the crystal's primitive cell and folds its bands.", "With spin–orbit coupling a gap in r²SCAN is usually too narrow, so it needn't be nearer the real one than the gap without.", "The magnetic orders were compared without spin–orbit coupling, which is strong on Os, and can change which is lowest.", "r²SCAN can choose the wrong magnetic order, or give one to a crystal that really has none."], "caution": "Some of these results are doubtful; see the notes after them.", "values": {"formation_energy_eV_per_atom": -1.808, "energy_above_hull_meV_per_atom": 32, "cohesive_energy_eV_per_atom": 5.23, "band_gap_eV": 0.76, "gap_is_direct": false, "least_direct_gap_eV": 1.05, "density_g_per_cm3": 7.38, "volume_Å3_per_atom": 11.13, "magnetic_order": "antiferromagnetic", "kind_of_order_is_decided_in_this_method": true, "net_moment_μB_per_formula_unit": 0.0, "formation_energy_with_spin_orbit_eV_per_atom": -1.812, "band_gap_with_spin_orbit_eV": 0.62, "dimensions_of_bonding": 3, "is_polar": false, "nearest_neighbours_Å": {"Os–O": 1.88, "Li–O": 2.01, "Sr–O": 2.73}, "neighbours": {"Li": "6 O (4 at 2.01 and 2 at 2.55 Å)", "Sr": "12 O at 2.73 Å [SrO₁₂ cuboctahedron]", "Os": "6 O (1 at 1.88, 4 at 1.93 and 1 at 2.05 Å) [OsO₆ octahedron, angles 87 to 93°]", "O1": "2 Os at 2.05 Å (180° apart) and 4 Sr at 2.73 Å", "O2": "1 Os at 1.88 Å and 4 Li at 2.01 Å", "O3": "2 Os at 1.93 Å (173° apart), 1 Li at 2.55 Å and 2 Sr at 2.73 Å"}, "shortest_distances_of_other_pairs_Å": {"Li–Li": 2.73, "Li–Os": 3.1, "Sr–Os": 3.41, "Sr–Sr": 3.86, "Os–Os": 3.86}, "lowest_mixture_of_other_formulas": [{"formula": "Sr4Os6O19", "space_group": "I23", "share_of_atoms": 0.489, "formation_energy_eV_per_atom": -1.815, "structure_is_from": "Alexandria"}, {"formula": "Li3OsO4", "space_group": "P-1", "share_of_atoms": 0.43, "formation_energy_eV_per_atom": -1.806, "structure_is_from": "our own calculations"}, {"formula": "LiSr3Os2O9", "space_group": "P-3m1", "share_of_atoms": 0.079, "formation_energy_eV_per_atom": -2.205, "structure_is_from": "Alexandria"}, {"formula": "Os", "share_of_atoms": 0.001}], "energy_above_that_mixture_meV_per_atom": 32}, "structure": {"cell": {"a": 3.859, "c": 17.935}, "sites": [["Li", "4d", 0, 0.5, 0.25], ["Sr", "2a", 0, 0, 0], ["Os", "4e", 0, 0, 0.3856], ["O", "2b", 0, 0, 0.5], ["O", "4e", 0, 0, 0.281], ["O", "8g", 0, 0.5, 0.108]], "relaxed_in": "r²SCAN", "before_relaxation": {"source": "a calculated one, made by putting other elements into a structure from the Materials Project or the Crystallography Open Database and relaxing it with the learned potential PET-OMat", "space_group": "I4/mmm", "cell": {"a": 3.856, "c": 18.642}, "sites": [["Li", "4d", 0, 0.5, 0.25], ["Sr", "2a", 0, 0, 0], ["Os", "4e", 0, 0, 0.3868], ["O", "2b", 0, 0, 0.5], ["O", "4e", 0, 0, 0.2838], ["O", "8g", 0, 0.5, 0.1077]]}}, "notes_on_the_results": {"notes": ["Through its 6 O, Li shares edges with 4 Li and 4 Os, and corners with 4 Li (Li–O–Li 148°) and 4 Sr. Through its 12 O, Sr shares faces with 4 Sr and 8 Os, and corners with 8 Li and 4 Sr. Through its 6 O, Os shares faces with 4 Sr, edges with 4 Li, and corners with 5 Os (Os–O–Os 173 to 180°).", "Without a U, the gap in r²SCAN of a compound with moments on an open d shell can be several times too narrow."]}, "run_times": {"relaxation_and_ground_state": ["r²SCAN single point, 14 runs: from 6 s (12 atoms, 243 k-points, light settings) to 35 s (12 atoms, 243 k-points, spin-polarised, light settings) on 4 vCPUs, summing to 3.1 min.", "r²SCAN single point, 7 runs (spin-polarised): from 6 s (24 atoms, 100 k-points, light settings) to 17 s (24 atoms, 189 k-points) on 16 vCPUs (Intel Xeon), summing to 78 s.", "r²SCAN relaxation, 10 runs (spin-polarised): from 13 s (12 atoms, 675 k-points, 5 steps) to 44 s (24 atoms, 196 k-points, 7 steps) on 16 vCPUs (Intel Xeon), summing to 3.4 min.", "r²SCAN single point with band energies, 4 runs (24 atoms, spin-polarised): from 17 s (48 k-points, bands at 12 k-points) to 50 s (189 k-points, bands at 101 k-points) on 16 vCPUs (Intel Xeon), summing to 2.2 min.", "r²SCAN+SOC single point with band energies, 2 runs (24 atoms, 48 k-points): 30 s (with a search for the band edges over many further k-points) and 33 s (bands at 12 k-points) on 16 vCPUs (Intel Xeon).", "Together these used 2.3 vCPU-hours."]}}